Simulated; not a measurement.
{"formula": "Sc2Zn3Al3", "space_group": "Pmmm", "property": "plasma frequency and Fermi velocity", "method": {"name": "r²SCAN", "program": "The DFT code and BoltzTraP2 26.3.1", "known_error": "In our tests on 28 metals, its plasma frequencies missed the measured ones by 13% in the median and were mostly too high, most of all in the magnets Fe and FeSn, at 1.7 and 2.6 times the measured."}, "notes": ["BoltzTraP2 interpolated the bands from 661 irreducible k-points. The sums over the Fermi surface are at 300 K, without spin–orbit coupling. The plasma frequency is Drude's, unscreened. All electrons are taken to have one mean free path λ, which isn't calculated. Correlations that make electrons heavier are left out."], "values": {"plasma_frequency_eV": 5.23, "rms_fermi_velocity_1e5_m_per_s": 6.41, "resistivity_times_mean_free_path_1e-16_ohm_m2": 12.4, "lowest_plasma_frequency_eV": 4.77, "highest_plasma_frequency_eV": 5.55, "resistivity_times_mean_free_path_along_best_axis_1e-16_ohm_m2": 10.7, "resistivity_times_mean_free_path_along_worst_axis_1e-16_ohm_m2": 16.0}, "structure": {"cell": {"a": 4.063, "b": 4.048, "c": 8.109}, "sites": [["Sc", "2q", 0, 0, 0.2491], ["Zn", "1e", 0, 0.5, 0], ["Zn", "2t", 0.5, 0.5, 0.2498], ["Al", "1b", 0.5, 0, 0], ["Al", "1d", 0.5, 0, 0.5], ["Al", "1g", 0, 0.5, 0.5]], "relaxed_in": "r²SCAN", "starting_structure": "a calculated one from the Alexandria database"}, "ground_state": {"method": "r²SCAN", "program": "dft", "energy_above_hull_meV_per_atom": 27, "magnetic_order": "none"}, "notes_on_the_results": {"notes": ["The plasma frequency is 5.55 eV along b, 5.34 along a and 4.77 along c, with a root mean square of 5.23. On their own k-mesh, these sums have 0.42 states per eV and atom at the Fermi level.", "The resistivity times λ is 10.7 × 10⁻¹⁶ Ω m² along b, 11.7 along a and 16.0 along c, with a harmonic mean of 12.4."]}, "run_times": {"this_property": ["r²SCAN single point with band energies (8 atoms, 320 k-points, bands at 107 k-points): 17 s on 4 vCPUs (AMD EPYC).", "r²SCAN single point with band energies, 4 runs (8 atoms, 320 k-points): from 7 s (bands at 270 k-points) to 14 s (bands at 661 k-points) on 16 vCPUs (AMD EPYC), summing to 45 s.", "BoltzTraP2, band interpolation and Boltzmann transport, 3 runs (8 atoms, 7 bands): from 8 s (107 irreducible k-points) to 10 s (661 irreducible k-points) on 4 vCPUs (AMD EPYC), summing to 26 s.", "Together these used 15 vCPU-minutes."]}}